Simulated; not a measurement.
{"fragment": "SiCH2CHCH2", "formula": "SiC3H5", "face": "PtSi(011)", "about": "Part of a network of reactions for the thermal atomic layer deposition of PtSi on itself. The slab was cut from the crystal at rev-vdW-DF2's lattice (a = 5.657, b = 3.626, c = 5.967 Å), and is 8.2 Å thick, with its lowest 50% of atoms held and Si outermost. In rev-vdW-DF2 it had the lowest surface energy of 37 endings of 9 low-index faces that aren't polar, each in its smallest cell, at chemical potentials midway between those of the film's equilibria with its two neighbouring solids. In rev-vdW-DF2's tests of this slab with Cl, CO and an adatom, a finer k-mesh than the energies' moved an energy of adsorption by up to 0.02 eV (1.4%), and more held layers by 0.11 eV (9.7%), where the percentages are of those energies' mean size.", "method": "Plane-wave PAW DFT. rev-vdW-DF2 made the structures and vibrations, from starts that learned potentials proposed, and r²SCAN+rVV10, optB88-vdW and RPBE are single points on those structures. optB88-vdW is close kin to rev-vdW-DF2, so their agreement shows little, and RPBE has no dispersion, so it binds large fragments too weakly. A star marks what is adsorbed. Each fragment is alone in its cell on a clean face, where a film that grows is crowded and rough. Energies are electronic, with no zero-point energy unless they say so. The slab is Pt48Si48, with its lowest 48 atoms held, in a cell of 1.58 nm² by 25 Å, with a dipole correction. Its k-mesh is 2×2 shifted for structures and 2×2 shifted for energies, which are extrapolated from a Gaussian smearing of 0.2 eV. Each energy had a search for lower electronic states. rev-vdW-DF2's also tested for a magnet, and the other methods have spin only where it found one. Free molecules and solids were relaxed in rev-vdW-DF2 too, in cells and meshes of their own, and each method has one cutoff for them and the slab. Atoms count as bonded within 1.22 times the sum of their covalent radii plus 0.1 Å, and hollows of different stacking aren't told apart. Wavenumbers are with the slab held still, so by the reduced mass the stretch of a bond to one of its atoms is too low, by up to about half where that atom is much the lighter.", "search": "The learned potential PET-MAD relaxed 112 starts, which were made by docking it at random sites. It then tried 64 changes to the lowest. Another learned potential relaxed 144 more starts. DFT relaxed 5 of the proposed structures.", "known_errors": ["Against 9 binding energies of H, O and small molecules on Ru, Rh and Ir, derived from measurements, the mean absolute error was 0.33 eV (29% of the mean size) in rev-vdW-DF2, 0.49 (43%) in r²SCAN+rVV10, 0.33 (29%) in optB88-vdW and 0.29 (25%) in RPBE. In rev-vdW-DF2, all of them were too strong. RPBE's error is mostly that of NH₃ and two alkanes, which it binds too weakly or not at all. In rev-vdW-DF2, 7 differences between them of over 0.2 eV (0.61 on average) were 25% off, and 100% had the right sign. So rev-vdW-DF2 missed our pass mark (0.2 eV and 25%, with differences under 50% off and 85% right in sign). Trends between faces are barely tested. No measured case had a halogen, a precursor or a large ligand, or was on Mo or a compound.", "A random 75 early fragments were searched again, about three times as hard and from another seed. In rev-vdW-DF2 that found a state over 0.1 eV lower (3% of a mean formation energy) in 6 of them, by at most 0.8 eV. The larger ones among them had had about 50 to 65 starts on PET-MAD, where later ones have 112."], "first_starts_that_became_something_else_on_PET-MAD": {"cyclo[CH(CH2)CH2Si]*": 6, "[CH2]1[CH]2[CH2][Si]12*": 3}, "formation_energy_eV": {"reaction": "3 CH4(g) + SiH4(g) → SiCH2CHCH2* + 5.5 H2(g)", "rev-vdW-DF2": 1.54, "r²SCAN+rVV10": 1.72, "optB88-vdW": 1.69, "RPBE": 2.67, "range": "1.13 eV, 59% of their mean size (0.18 eV without RPBE)", "signs": "agree"}, "in_rev-vdW-DF2": {"bonded": "C to 1 Si (×2); Si to 3 Pt and 2 Si", "bonds_to_the_slab_Å": {"C1–Si(s)": [1.93], "C4–Si(s)": [2.03], "Si9–Si(s)": [2.46, 2.75], "Si9–Pt(s)": [2.5, 2.58, 2.86]}, "own_bonds_Å": {"C1–H2": 1.1, "C1–H3": 1.1, "C1–C4": 1.56, "C4–H5": 1.1, "C4–C6": 1.54, "C6–H7": 1.1, "C6–H8": 1.1, "C6–Si9": 1.92}, "bader_charge_e": -0.53, "bader_charges_e": {"C1": -0.62, "H2": 0.02, "H3": 0.03, "C4": -0.49, "H5": 0.02, "C6": -0.63, "H7": 0.03, "H8": 0.02, "Si9": 1.1}, "work_function_eV": {"clean": 5.07, "with_it": 4.52}, "d_band_centre_of_the_bonded_atoms_when_clean_eV": -3.44, "largest_move_of_a_slab_atom_Å": 0.27, "poses_and_their_eV_above_it_on_the_structures_mesh": [["C to 1 Si (×2); Si to 3 Pt and 2 Si", 0.0], ["C to 1 Si (×2); Si to 3 Pt and 2 Si", 0.04], ["C to 1 Si (×2); Si to 2 Pt and 1 Si", 0.08], ["C to 1 Si (×2); Si to 2 Pt and 2 Si", 0.12], ["C to 1 Si; Si to 2 Pt and 1 Si", 0.3]], "structure_Å": "C1 0.00 0.00 1.77; H2 -0.92 0.11 2.36; H3 0.57 -0.83 2.21; C4 0.82 1.33 1.84; H5 1.61 1.21 2.61; C6 -0.09 2.51 2.22; H7 0.49 3.32 2.69; H8 -0.87 2.21 2.93; Si9 -0.83 3.31 0.64; Si(s) -0.41 -0.59 -0.02; Si(s) 1.76 1.72 0.09; Si(s) -1.16 3.81 -2.04; Pt(s) -0.36 1.62 -1.25; Pt(s) 1.12 4.02 -0.76; Pt(s) -3.07 2.54 -0.95; Si(s) -2.70 4.80 0.08"}, "run_times": ["a search for a fragment's poses with the learned potential PET-MAD (105 atoms): 458 s on 16 vCPUs (AMD EPYC).", "relaxations with a learned potential, and not DFT (105 atoms): 21 s on one shared H100.", "rev-vdW-DF2 relaxation of a slab, 6 runs (96 to 105 atoms): 43 to 366 s each on 16 vCPUs (AMD EPYC, Intel Xeon).", "rev-vdW-DF2 single point on a slab, with a search for lower electronic states, 3 runs (96 to 105 atoms): 25 to 295 s each on 16 vCPUs (AMD EPYC).", "r²SCAN+rVV10 single point on a slab, with a search for lower electronic states, 2 runs (96 to 105 atoms): 137 to 338 s each on 16 vCPUs (AMD EPYC, Intel Xeon).", "optB88-vdW single point on a slab, with a search for lower electronic states, 2 runs (96 to 105 atoms): 36 to 42 s each on 16 vCPUs (AMD EPYC).", "RPBE single point on a slab, with a search for lower electronic states, 2 runs (96 to 105 atoms): 25 to 30 s each on 16 vCPUs (AMD EPYC).", "rev-vdW-DF2 force constants of an adsorbate by finite differences in the DFT code, 2 runs (105 atoms): 452 to 530 s each on 16 vCPUs (AMD EPYC)."]}